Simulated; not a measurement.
{"formula": "Sr3Al2O6", "space_group": "I4/mmm", "property": "relaxed structure and formation energy", "method": {"name": "r²SCAN", "program": "dft", "known_error": "On oxides and halides in our tests, it missed measured formation enthalpies by 0.07 eV per atom and volumes by 1% on average. Its competing phases and elements may have used any of our builds. Put on one zero, their energies agreed within 0.13 meV per atom in nine of ten, but about one magnetic run in fifty ended in another state."}, "notes": ["A learned potential took the relaxation's first steps, and DFT finished it. No distortion of lower symmetry was looked for, except any that an order of spins or orbitals brings, so the crystal may be unstable against one.", "The hull is built from a list of measured and predicted phases of these elements, in the same method. Most of those were relaxed by a learned potential and then loosely by DFT, which in a few left the potential's cell as it was.", "A label such as Sr1 counts that element's sites, in the structure's order.", "The formation energy is relative to fcc Sr (ferromagnetic in r²SCAN, unlike the real metal; the moments lower that metal by about 8 meV per Sr atom), fcc Al and O₂ molecules.", "Our list of phases has no other structure of this formula, so none was compared.", "The gap in r²SCAN is typically 20 to 30% too narrow, by our tests."], "values": {"formation_energy_eV_per_atom": -3.169, "energy_above_hull_meV_per_atom": 43, "cohesive_energy_eV_per_atom": 5.86, "band_gap_eV": 2.64, "gap_is_direct": false, "least_direct_gap_eV": 2.78, "density_g_per_cm3": 4.83, "volume_Å3_per_atom": 12.89, "magnetic_order": "none", "dimensions_of_bonding": 3, "is_polar": false, "nearest_neighbours_Å": {"Al–O": 1.79, "Sr–O": 2.51}, "neighbours": {"Sr1": "8 O at 2.55 Å [distorted SrO₈ cube]", "Sr2": "9 O (1 at 2.51, 4 at 2.66 and 4 at 2.71 Å)", "Al": "5 O (1 at 1.79 and 4 at 1.91 Å) [AlO₅ square pyramid]", "O1": "1 Al at 1.79 Å and 5 Sr (1 at 2.51 and 4 at 2.66 Å)", "O2": "2 Al at 1.91 Å (158° apart) and 4 Sr (2 at 2.55 and 2 at 2.71 Å)"}, "shortest_distances_of_other_pairs_Å": {"Sr–Al": 3.09, "Sr–Sr": 3.68, "Al–Al": 3.75}, "lowest_mixture_of_other_formulas": [{"formula": "Sr10Al6O19", "space_group": "C2/c", "share_of_atoms": 0.868, "formation_energy_eV_per_atom": -3.199, "structure_is_from": "the Materials Project"}, {"formula": "Sr3Al4O9", "space_group": "P-1", "share_of_atoms": 0.132, "formation_energy_eV_per_atom": -3.296, "structure_is_by_analogy": true}], "energy_above_that_mixture_meV_per_atom": 43}, "measured": ["Measured on Sr3Al2O6 (Pa-3): band gap 6.3 eV.", "Measured on Sr3Al2O6 (Pa-3): formation enthalpy -3544.7 kJ/mol (298 K).", "Measured on Sr3Al2O6 (Pa-3): formation enthalpy -844.79 kcal/mol, or -3.3303 eV/atom (298 K).", "Measured on Sr3Al2O6 (Pa-3): formation enthalpy -844.79 kcal/mol (298 K)."], "structure": {"cell": {"a": 3.75, "c": 20.174}, "sites": [["Sr", "2a", 0, 0, 0], ["Sr", "4e", 0, 0, 0.1826], ["Al", "4e", 0, 0, 0.396], ["O", "4e", 0, 0, 0.307], ["O", "8g", 0, 0.5, 0.0858]], "relaxed_in": "r²SCAN", "before_relaxation": {"source": "a calculated one from the Alexandria database", "space_group": "I4/mmm", "cell": {"a": 3.787, "c": 20.359}, "sites": [["Sr", "2a", 0, 0, 0], ["Sr", "4e", 0, 0, 0.1826], ["Al", "4e", 0, 0, 0.3957], ["O", "4e", 0, 0, 0.3068], ["O", "8g", 0, 0.5, 0.0858]]}}, "notes_on_the_results": {"notes": ["Through its 8 O, Sr1 shares faces with 2 Sr, edges with 4 Sr and 8 Al, and corners with 8 Sr. Through its 9 O, Sr2 shares faces with 5 Sr and 4 Al, edges with 4 Sr, and corners with 8 Sr and 1 Al. Through its 5 O, Al shares faces with 4 Sr, edges with 4 Sr, and corners with 1 Sr and 4 Al (Al–O–Al 158°).", "The relaxed crystal is itself among the listed phases, one from Alexandria.", "No moments survive from a start with parallel spins.", "The band gap is indirect, from the zone-boundary point k = (0.5, 0.5, 0.5) to Γ. The least direct gap lies at the zone-boundary point k = (0.5, 0.5, 0). Here k is in the reciprocal axes of the conventional cell."]}, "run_times": {"relaxation_and_ground_state": ["The learned potential PET-MAD, first guess at the structure, which DFT may not use (11 atoms): 10 s on 4 vCPUs (AMD EPYC).", "r²SCAN single point, 2 runs (11 atoms): 7 s (72 k-points, spin-polarised) and 8 s (256 k-points) on 4 vCPUs (AMD EPYC).", "r²SCAN relaxation (11 atoms, 72 k-points, 4 steps): 7 s on 4 vCPUs (AMD EPYC).", "r²SCAN single point with band energies, 2 runs (11 atoms, 72 k-points): 6 s (bands at 16 k-points) and 10 s (bands at 62 k-points) on 4 vCPUs (AMD EPYC).", "Together these used 3.2 vCPU-minutes."]}}